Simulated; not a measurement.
{"property": "binding of a point defect to a dislocation", "host": "InP", "host_structure": "zinc-blende", "dislocation": "Lomer edge dislocation", "burgers_vector": "1/2⟨110⟩, 4.18 Å long", "line": "⟨110⟩", "glide_plane": "{001}", "core": "P core", "form": "5/7 ring (rings as seen along the line)", "defect": "Se in place of P", "definition": "The defect's energy in the perfect crystal less that at its best place found at the core, each over the same cell without it, so that a positive value means attraction. The defect is defined by the atoms added and removed, and may take any shape. The main value has the Fermi level at the middle of each method's own gap, and on each side the charge that HSE06 makes stable there, among those found. The cores' own bands keep their filling.", "cell": "A periodic cell of 560 atoms, 16.7 Å long along the line, has two straight dislocations of opposite sign. Each lies 21 Å from the nearest other, and the cell was strained to cancel its mean stress, except along the line. The two cores are chemically unlike, and can carry opposite charges, which shifts each one's electrostatic potential. One dislocation takes the defect.", "method": "Plane-wave PAW DFT in our DFT code, at 0 K, with no vibrations or spin–orbit coupling. Every run has a cutoff of 330 eV (the middle of its fade, and below the program's default for many elements) and Gaussian smearing of 0.01 eV. r²SCAN relaxed the structures, at its own lattice. The values in HSE06 and a dielectric-dependent r²SCAN hybrid (10.3% exact exchange, which is 1/ε∞ in r²SCAN) are single points on those. Each supercell's energy follows our DFT code's search for lower electronic states, magnetic ones included. The reference is a perfect supercell of 576 atoms with the same length along the line. Forces are under 0.02 eV/Å, at the k-point (¼, ¼, ¼). Charged cells have Kumagai and Oba's correction, with r²SCAN's static permittivity (a mean of 12.7), and the two cells are aligned by the potential at the atoms farthest from the cores. A charge counts only where our own test finds its carriers bound to the defect, and not spread through the cell or along a core. A carrier that only a hybrid's own relaxation would trap is missed.", "search": "At the core the learned potential PET-MAD made 55 relaxations, from unlike sites and from random leaps. At each charge of the main search another learned potential relaxed 35 starts. DFT relaxed 24 structures: the lowest of those and some sites picked for their strain or bonding, and at other charges its own lowest and some with a bond opened. The perfect crystal was searched likewise, with 4 in DFT.", "known_errors": "This kind of calculation missed its small check against measurements. In Si, r²SCAN binds neutral O 44% and neutral B 90% more strongly than measured, and neutral Au 53% more weakly, though measurements average over sites. A weaker check of sites, mostly against images of nitride alloys, passed with 9 of 10: in eight cases in GaN, AlN and diamond (four from one experiment) r²SCAN puts the solute on the observed side of the core, as its size alone would, and in GaN it picks the dislocation that gathers more Al, but not the one that gathers more Mg. Binding energies in other hosts, and the charge levels, are unchecked. In 15 repeats, a cell with 1.8 times the atoms changed r²SCAN's binding by 0.025 eV (3%) on average, and by up to 0.08 eV (20%) for a charged dopant in GaAs. In 5, a longer line changed it by 0.016 eV (1%) on average. In 29 random cases, two searches from different seeds, one twice as wide and neither with exchanges of atoms, gave main values within 0.05 eV in 25. For a vacancy and an interstitial in SiC they differed by 0.6 and 0.7 eV (19 and 66%). In 6 cases the energy at some charge differed by over 0.1 eV, so the other charges and the levels are less sure. On 67 bindings in 14 semiconductors, r²SCAN in VASP differed by 0.024 eV (2%) on average, and at most by 0.18 eV (43%), for Cu in InP. That leaves out five in which VASP ended in another spin state, and those in which it gave no value. In 58 tests of r²SCAN, PBEsol and RPBE on small cells, these settings gave forces within 0.5% of those at 600 eV with the default cores.", "doubts": ["A charged defect's binding here includes the electrostatic potential of a charged line, which depends on the distance to the other core, and in a real crystal on its screening.", "Some of these results are doubtful; see the notes after them."], "charge": {"at_the_core": 1, "in_the_perfect_crystal": 1}, "by_place": {"about": "r²SCAN's binding at each unlike place that it relaxed, with the charge +1 there and in the perfect crystal. ", "columns": ["x from the core's middle (Å)", "y", "the clean site's volume (% over the crystal's)", "nearest atoms", "binding (eV)"], "rows": [[-9.2, -0.3, 1.4, "4 In at 2.68–2.91 Å"], [10.4, -9.3, -0.3, "4 In at 2.70–2.74 Å", 0.01, "between the dislocations"], [7.7, 2.7, -1.9, "4 In at 2.66–2.82 Å", -0.02], [5.0, -0.2, 3.1, "4 In at 2.70–3.01 Å", -0.06], [0.0, 3.4, -10.0, "4 In at 2.62–2.66 Å", -0.11], [2.3, -3.2, 9.9, "4 In at 2.74–3.04 Å", -0.22], [1.1, 0.3, -3.0, "1 P + 3 In at 2.36–2.80 Å", -0.83]]}, "structures_in_r²SCAN": {"about": "Of the main states. Atoms are given in Å from the guest, with z along the line, and at the core y normal to {001}. The crystal's nearest neighbours are 2.56 Å apart. A Löwdin charge depends on its basis, and suits only a comparison of the two places.", "clean_core": {"period_ang": 4.18, "in_8.35_ang_of_line": {"rings_of_3_4_5_or_7_atoms": {"5": 4, "7": 4}, "atoms_without_their_four_usual_neighbours": {"P bonded to 3 In and 1 P": 4}}, "shortest_and_longest_bonds_ang": {"In–P": [2.47, 2.72], "P–P": [2.23, 2.23]}, "least_and_greatest_bond_angle_deg": [92, 129]}, "at_the_core": {"ang_from_the_core's_middle": 9.2, "side": "level with its middle", "clean_site's_Voronoi_volume_percent_over_the_crystal's": 1.4, "clean_site's_neighbours": {"In": 4}, "electron's_potential_energy_at_the_clean_site_over_the_far_atoms'_eV": -0.04, "nearest_atoms": "4 In at 2.68–2.91 Å", "ang_off_its_site": 0.05, "host_atoms_that_moved_over_0.3_bonds": 0, "Lowdin_charge_e": -0.21, "moment_added_to_the_cell_muB": 0.0, "charge_correction_eV": 0.05, "atoms": ["Se 0.00 0.00 0.00", "In -2.15 -1.59 0.00", "In -0.57 1.54 2.23", "In -0.57 1.54 -2.23", "In 2.38 -1.66 0.00", "P 1.46 2.99 -2.08", "P 1.46 2.99 2.08", "P -1.65 -2.98 -2.09", "P -1.64 -2.99 2.09", "P -0.06 -0.02 -4.19", "P -0.06 -0.02 4.19", "P 4.21 0.07 0.00", "P -4.26 -0.03 0.00", "In 3.58 1.47 2.10", "In 3.58 1.47 -2.10", "P 2.54 -3.03 2.13", "P 2.53 -3.03 -2.13", "P -2.72 2.96 -2.09", "P -2.72 2.96 2.10"]}, "in_the_perfect_crystal": {"nearest_atoms": "4 In at 2.73 Å", "ang_off_its_site": 0.0, "host_atoms_that_moved_over_0.3_bonds": 0, "Lowdin_charge_e": -0.18, "moment_added_to_the_cell_muB": 0.0, "charge_correction_eV": 0.06, "atoms": ["Se 0.00 0.00 0.00", "In -1.29 0.91 2.23", "In -1.29 0.91 -2.23", "In 2.58 0.91 0.00", "In 0.00 -2.73 0.00", "P 0.01 -0.01 -4.19", "P 0.01 -0.01 4.20", "P 1.22 -3.42 -2.11", "P -1.21 3.44 -2.09", "P 3.63 -0.01 -2.11", "P 3.63 -0.01 2.11", "P -3.64 -0.01 2.09", "P -2.44 -3.42 0.00", "P -3.64 -0.01 -2.09", "P 2.41 3.44 0.00", "P 1.22 -3.42 2.11", "P -1.21 3.44 2.09"]}}, "notes_on_the_results": {"doubts": ["So whatever happens over about 5 Å from a core may owe more to the cell than to a lone dislocation."]}, "run_times": ["r²SCAN relaxation of the host alone in the dipole's cell, with a search for lower electronic states, in our DFT code (560 atoms): 52 s on one H200.", "a search of a defect's sites and shapes, with the learned potential PET-MAD, 2 runs (560 to 576 atoms): 279 to 353 s each on 16 vCPUs (AMD EPYC).", "r²SCAN relaxation of the defect in the dipole's cell, with a search for lower electronic states, in our DFT code, 24 runs (560 atoms): 53 to 140 s each on one H100.", "relaxations with a learned potential, and not DFT, 7 runs (560 to 576 atoms): 3 to 4 s each on one shared H100.", "HSE06 single point of the defect in the dipole's cell, with a search for lower electronic states, in our DFT code, 3 runs (560 atoms): 131 to 135 s each on one H100.", "HSE06 single point of the host alone in the dipole's cell, with a search for lower electronic states, in our DFT code (560 atoms): 99 s on one H200.", "r²SCAN relaxation of carriers that the clean core traps, in the dipole's cell, with a search for lower electronic states, in our DFT code, 2 runs (560 atoms): 76 to 107 s each on one H200.", "dielectric-dependent r²SCAN hybrid single point of the defect in the dipole's cell, with a search for lower electronic states, in our DFT code (560 atoms): 165 s on one H100.", "dielectric-dependent r²SCAN hybrid single point of the host alone in the dipole's cell, with a search for lower electronic states, in our DFT code (560 atoms): 132 s on one H200.", "r²SCAN relaxation of the host alone in the perfect supercell, with a search for lower electronic states, in our DFT code (576 atoms): 46 s on one H100.", "r²SCAN relaxation of the defect in the perfect supercell, with a search for lower electronic states, in our DFT code, 4 runs (576 atoms): 55 to 66 s each on one H100.", "HSE06 single point of the defect in the perfect supercell, with a search for lower electronic states, in our DFT code (576 atoms): 143 s on one H100.", "HSE06 single point of the host alone in the perfect supercell, with a search for lower electronic states, in our DFT code (576 atoms): 111 s on one H200.", "dielectric-dependent r²SCAN hybrid single point of the defect in the perfect supercell, with a search for lower electronic states, in our DFT code (576 atoms): 184 s on one H100.", "dielectric-dependent r²SCAN hybrid single point of the host alone in the perfect supercell, with a search for lower electronic states, in our DFT code (576 atoms): 148 s on one H200."]}